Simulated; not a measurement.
{"formula": "Cu2SiTe3", "space_group": "Cc", "property": "surface energy and band edges", "of": {"face": "(0 2 1)", "terminations": ["Cu, with Te at 0.13 Å, Cu at 0.74 Å, Te at 0.93 Å and Cu at 1.47 Å beneath it as cut", "Te, with Cu at 0.14 Å, Te at 0.78 Å and Si at 1.03 Å beneath it as cut"]}, "method": {"name": "r²SCAN+rVV10 on a slab, with HSE06 for the band edges that are marked so", "program": "dft", "known_error": "In our tests on ten faces, ionisation energies were on average 0.4 eV off in HSE06 and 0.8 in r²SCAN, and up to 1.1 and 1.7 too low (MgO), and seven faces' affinities 0.3 and 0.4 eV off on average, and up to 0.9 and 1.2; the surface energy is untested."}, "notes": ["The band edges given are the crystal's own.", "The surface stress is rough: in our test on one face of a metal, it went from 0.8 to 1.9 N/m with the mesh and the thickness.", "The cut breaks 9.0 Cu–Te (2.53 to 2.59 Å) and 1.5 Si–Te (2.63 Å) bonds per nm², for the two new faces together.", "The slab's two sides differ, so its energy and stress are their means, and any pair of numbers is in the order of the terminations.", "The slab is bare and stoichiometric. A learned potential (PET-OMat) chose its cut and starting positions, from which r²SCAN+rVV10 relaxed it, with its middle held. A reconstruction may have been missed.", "The remaining notes are on the crystal's structure and ground state.", "The ground state's two gaps alone don't show whether spin–orbit coupling has inverted the bands.", "r²SCAN+rVV10 puts Cu's and Ag's filled d levels too high, so such a compound's gap is typically 0.6 to 1.1 eV too narrow, and can close.", "With spin–orbit coupling a gap in r²SCAN+rVV10 is usually too narrow, unless the bands are inverted, so it needn't be nearer the real one than the gap without."], "caution": "Some of these results are doubtful; see the notes after them.", "structure": {"cell": {"a": 7.191, "b": 12.532, "c": 7.208, "beta": 108.97}, "sites": [["Cu", "4a", 0, 0.0851, 0], ["Cu", "4a", 0.0127, 0.2534, 0.5045], ["Si", "4a", 0.0219, 0.415, 0.0201], ["Te", "4a", 0.3799, 0.084, 0.1345], ["Te", "4a", 0.3858, 0.2481, 0.6329], ["Te", "4a", 0.391, 0.4151, 0.1265]], "relaxed_in": "r²SCAN+rVV10", "starting_structure": "a calculated one from the Materials Project", "slab": {"atoms": 60, "thickness_A": 23.1, "surface_cell": {"a": 7.19, "b": 9.34, "gamma": 82.3}}}, "values": {"mean_surface_energy_J_per_m2": 0.58, "ionisation_energy_eV": [4.86, 4.41], "electron_affinity_eV": [4.45, 4.0], "ionisation_energy_hse06_eV": [5.32, 4.54], "electron_affinity_hse06_eV": [4.45, 3.67], "work_function_eV": [4.84, 4.39], "mean_tensile_surface_stress_averaged_over_directions_N_per_m": -0.2, "outer_atoms_move_out_from_slab_middle_A": [{"Cu": -1.45}, {"Te": -0.29}]}, "ground_state": {"method": "r²SCAN+rVV10", "program": "dft", "energy_above_hull_meV_per_atom": 21, "magnetic_order": "none"}, "notes_on_the_results": {"notes": ["Relaxing forms new Cu–Cu bonds of 2.38 Å.", "It moves Cu atoms by up to 2.2 Å, so the values are of a face that has rearranged, and may no longer end as it was cut.", "The slab has no gap, because its faces have states of their own or charge passes between them. Moments or a larger reconstruction could open a gap and lower the energy.", "HSE06 was run on a mesh that is coarse for a slab with no gap, so its band edges are less sure.", "The values leave out spin–orbit coupling, which takes the crystal's gap from 0.40 to 0.25 eV, and can move both band edges. If it inverts the bands, the real face may have states that cross the gap.", "Another cut of this face gives 0.58 J/m², as the mean of its two sides.", "The remaining notes are on the crystal's structure and ground state.", "Only estimates put some other structures of this formula higher, so one may still be lower. They rest on stored DFT results in the DFT code's r²SCAN, shifted by a fit to the scale of the DFT code's r²SCAN+rVV10. Only the shift depends on structures that a learned potential relaxed."]}, "run_times": {"this_property": ["The learned potential PET-OMat, first guess at the structure, which DFT may not use (12 atoms): 11 s on 4 vCPUs (AMD EPYC).", "The learned potential PET-OMat, screening and relaxations of candidate slabs, 5 runs (at most 128 atoms): from 68 s (1 face) to 6.2 min (15 faces) on 16 vCPUs (AMD EPYC), summing to 12 min.", "r²SCAN+rVV10 single point, 8 runs: from 26 s (12 atoms, 80 k-points) to 12 min (12 atoms, 704 k-points) on 4 vCPUs, summing to 28 min.", "r²SCAN+rVV10 single point, 25 runs: from 15 s (24 atoms, 9 k-points, cell with vacuum) to 9.6 min (120 atoms, 24 k-points, cell with vacuum) on 16 vCPUs, summing to 54 min.", "r²SCAN+rVV10 single point, 2 runs (cell with vacuum): 5 s (72 atoms, 8 k-points) and 6 s (36 atoms, 48 k-points) on one H100 GPU.", "r²SCAN+rVV10 single point, 5 runs: from 51 s (24 atoms, 48 k-points) to 1.8 min (12 atoms, 640 k-points) on 4 vCPUs, summing to 6.0 min.", "r²SCAN+rVV10 relaxation in a fixed cell (24 atoms, 16 k-points, cell with vacuum, 5 steps): 1.7 min on 4 vCPUs (AMD EPYC 9R45).", "r²SCAN+rVV10 relaxation in a fixed cell, 12 runs (cell with vacuum): from 39 s (24 atoms, 12 k-points, 6 steps) to 12 min (120 atoms, 12 k-points, 8 steps) on 16 vCPUs, summing to 35 min.", "r²SCAN+rVV10 single point with band energies, 3 runs (36 atoms, bands at 20 k-points, cell with vacuum): from 51 s (16 k-points) to 2.6 min (56 k-points) on 16 vCPUs (AMD EPYC), summing to 4.5 min.", "r²SCAN+rVV10 single point with band energies, 2 runs (12 atoms, bands at 1 k-point): 16 s (4×4×4 k-mesh) and 19 s (60 k-points) on 4 vCPUs (AMD EPYC).", "HSE06 single point with band energies (12 atoms, 60 k-points, bands at 4 k-points): 56 s on 16 vCPUs (AMD EPYC).", "HSE06 single point (12 atoms, 60 k-points): 3.5 min on 16 vCPUs (AMD EPYC).", "HSE06 single point, 5 runs (cell with vacuum): from 75 s (24 atoms, 9 k-points) to 17 min (72 atoms, 6 k-points) on 16 vCPUs (AMD EPYC), summing to 26 min.", "Together these used 38 vCPU-hours and 11 s of an H100.", "These runs were for 9 cuts of its faces together."]}}